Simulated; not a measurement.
{"material": "amorphous La₆₂Hf₃₈ oxide", "nominal_atomic_percent": {"Hf": 14.13, "La": 23.05, "O": 62.83}, "how_its_cells_were_made": "The learned potential PET-MAD-S 1.6 cooled 6 melts of about 100 atoms (starting temperature 4300 to 4500 K) at 94 to 300 K/ps, with its pressure corrected to DFT's, to 45% of their starting temperature, and then to 300 K in a few ps. VASP, in r²SCAN+rVV10 without spin, then relaxed each glass's atoms and volume at 0 K. Springs kept the hot anions from pairing. So fast a quench leaves more disorder than a real glass has, and the composition may really crystallise or unmix.", "cell": "Number 3 of 6. One cell's values scatter about the glass's.", "atoms_in_the_cell": {"Hf": 14, "La": 22, "O": 61}, "structure": {"method": "A learned potential's quench, last relaxed in r²SCAN+rVV10 by our DFT code.", "cubic_cell_side_angstrom": 11.43, "positions_angstrom": {"Hf": [[11.33, 8.5, 0.73], [0.91, 5.32, 0.53], [2.31, 11.3, 5.31], [10.64, 0.03, 10.94], [0.27, 5.46, 3.61], [5.25, 1.7, 1.2], [11.13, 0.47, 2.69], [4.51, 0.77, 8.21], [7.74, 8.9, 4.99], [2.85, 10.65, 2.43], [2.43, 6.44, 6.45], [7.64, 1.33, 10.47], [8.64, 6.78, 2.71], [8.33, 6.14, 7.14]], "La": [[11.03, 7.05, 8.54], [5.14, 5.0, 1.39], [1.54, 3.26, 7.21], [4.7, 9.92, 10.99], [7.82, 9.81, 8.61], [10.02, 0.35, 6.6], [9.69, 3.34, 5.0], [2.98, 7.48, 2.96], [2.87, 3.17, 3.9], [5.17, 3.97, 9.31], [1.61, 10.17, 8.68], [4.75, 8.79, 7.14], [7.91, 9.85, 1.29], [3.05, 6.57, 9.87], [8.96, 3.51, 1.4], [2.24, 1.84, 10.86], [11.29, 8.8, 5.21], [7.7, 6.55, 10.61], [6.15, 0.52, 4.69], [5.5, 5.71, 5.42], [7.45, 2.72, 7.41], [10.36, 3.35, 9.54]], "O": [[8.65, 10.87, 10.66], [5.87, 1.71, 9.45], [3.97, 11.29, 4.05], [6.78, 8.66, 10.91], [7.92, 4.69, 5.7], [3.39, 8.7, 9.46], [1.38, 5.51, 7.96], [5.38, 5.83, 10.64], [1.3, 4.35, 2.33], [3.23, 0.05, 9.72], [2.39, 1.82, 5.69], [6.93, 2.68, 0.66], [4.21, 3.11, 0.21], [4.17, 9.21, 1.9], [3.46, 10.84, 6.96], [6.9, 7.49, 6.41], [10.06, 2.1, 2.93], [9.73, 5.18, 3.3], [9.54, 1.78, 11.26], [6.39, 0.15, 0.44], [4.24, 5.37, 3.4], [7.37, 10.28, 3.54], [8.0, 3.25, 9.73], [0.56, 0.85, 0.77], [6.41, 10.06, 6.06], [0.76, 10.79, 6.58], [1.96, 9.6, 4.12], [8.26, 1.56, 5.51], [9.24, 7.78, 0.98], [3.9, 7.47, 5.3], [0.28, 0.86, 9.43], [1.6, 0.78, 3.32], [3.63, 0.45, 1.02], [8.59, 7.62, 8.74], [11.23, 9.54, 10.31], [9.44, 8.26, 3.82], [5.13, 2.41, 3.02], [9.13, 9.59, 6.42], [3.36, 2.5, 8.61], [10.53, 2.68, 7.14], [5.61, 10.48, 8.76], [1.31, 6.77, 4.68], [2.93, 6.09, 0.79], [4.05, 6.47, 7.72], [0.67, 7.05, 10.81], [1.38, 8.1, 7.25], [10.05, 6.8, 6.35], [10.67, 11.04, 4.38], [6.63, 5.04, 7.91], [5.49, 1.71, 6.69], [9.53, 5.24, 8.56], [1.35, 4.05, 10.48], [7.53, 5.56, 1.44], [0.55, 4.01, 4.93], [1.48, 9.4, 1.45], [10.38, 4.78, 0.17], [7.02, 7.28, 3.72], [10.3, 10.39, 1.4], [8.41, 0.78, 8.49], [0.33, 6.87, 2.04], [3.14, 4.59, 5.85]]}}, "density": {"method": "The volume that VASP's r²SCAN+rVV10 gave after the learned potential's quench.", "known_error": "It was 4% from the measured density (root mean square) in 45 oxide glasses and dense films.", "g_per_cm3": 7.26}, "thermal_conductivity": {"method": "Calculated by the harmonic theory of Allen and Feldman, in r²SCAN+rVV10 without spin, by our plane-wave PAW DFT code. That relaxed the cell's atoms again at its volume, to 0.003 eV/Å, and found its force constants by perturbation theory, at 500 eV and Γ. They were interpolated to 4×4×4 wavevectors, with the long-ranged forces of the Born charges. A mode's diffusivity sums its couplings to the others by the heat flux, and we gave that sum's delta function a Gaussian's standard deviation of 0.91 meV, which is four spacings of the lower half of the modes. The modes have Bose–Einstein statistics, and the structure is frozen at every temperature. Anharmonicity, the long free paths of sound waves, any electrons' heat and a film's interfaces are left out.", "known_error": "It usually reads low, and it failed its check on films. For about 55 bulk oxide glasses at room temperature, it gave a median 0.8 of the measured value, and 0.65 to 1.1 for eight in ten. About a quarter of those were measured as diffusivities, which we multiplied by our own heat capacities. For 19 oxide and nitride films the median was 0.8 too, but that range was 0.5 to 1.6, and it predicted the changes between one laboratory's films no better than assuming none. In–Zn and In–Ga–Zn oxides read 0.45 to 0.75, and no oxide of Hf or Zr could be checked. Other temperatures are nearly unchecked, and the cold values can be much lower still, as Si₃N₄'s was at 100 K.", "cautions": ["Some of these results are doubtful; see the notes after them."], "at_300_k_w_per_m_k": 0.714, "along_x_y_and_z_at_300_k_w_per_m_k": [0.708, 0.715, 0.718], "by_temperature_w_per_m_k": {"100 K": 0.397, "150 K": 0.525, "200 K": 0.614, "250 K": 0.673, "300 K": 0.714, "400 K": 0.761, "500 K": 0.787, "600 K": 0.802}, "notes_on_the_results": {"cautions": ["In this cell, some interpolated modes away from Γ are imaginary, and are left out."]}}, "dielectric_response": {"method": "Perturbation theory in r²SCAN+rVV10 by our DFT code, on a shifted 2×2×2 mesh, with the ions' part from the harmonic modes at Γ. One soft mode can dominate that part in a cell.", "known_error": "These weren't themselves checked against measurements. In 356 oxide cells both constants were a median 2% above those of a method in VASP, whose static constant erred by about 25% against measured oxides. That one was 1.6 to 1.8 times too high for five of nine films with much La or Zr, and only 0.4 to 0.6 of the four highest measured constants, those of Nb₂O₅, SrTa₂O₆, LaLuO₃ and a bismuth borate.", "electronic_dielectric_constant": 4.22, "static_dielectric_constant": 25.0, "mean_born_charges_e": {"Hf": 4.74, "La": 4.14, "O": -2.58}}, "notes_on_the_results": {"remarks": ["1 of the 6 melts showed Bragg peaks at first, and ended amorphous only when cooled again, faster."]}, "run_times": ["r²SCAN+rVV10 relaxation, perturbation theory with a field and Allen–Feldman sums in our DFT code (97 atoms): 915 s on 16 vCPUs (AMD EPYC)."]}